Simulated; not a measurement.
{"formula": "Mn3Se2S4", "space_group": "P3m1", "property": "relaxed structure and formation energy", "method": {"name": "r²SCAN+rVV10", "program": "dft", "known_error": "On layered crystals in our tests, it missed measured formation enthalpies by 0.08 eV per atom and volumes by 1.9% on average. Its competing phases and elements may have used any of our builds. Put on one zero, their energies agreed within 0.13 meV per atom in nine of ten, but about one magnetic run in fifty ended in another state."}, "notes": ["A learned potential took the relaxation's first steps, and DFT finished it. No distortion of lower symmetry was looked for, except any that an order of spins or orbitals brings, so the crystal may be unstable against one.", "The hull is built from a list of measured and predicted phases of these elements, in the same method. Most of those were relaxed by a learned potential and then loosely by DFT, which in a few left the potential's cell as it was.", "In our tests the cohesive energies of 22 transition metals missed by 0.4 eV per atom on average, and a compound carries its elements' errors in proportion.", "A label such as Mn1 counts that element's sites, in the structure's order.", "Our list of phases has no other structure of this formula, so none was compared.", "r²SCAN+rVV10 can give a metal moments that are too large, or that the real one lacks, and can choose the wrong order.", "r²SCAN's large moments on Mn made several metals' volumes over 5% too large in our tests."], "caution": "Some of these results are doubtful; see the notes after them.", "values": {"formation_energy_eV_per_atom": -0.754, "energy_above_hull_meV_per_atom": 7, "cohesive_energy_eV_per_atom": 3.88, "band_gap_eV": 0.0, "states_at_fermi_level_per_eV_per_atom": 0.16, "unenhanced_sommerfeld_coefficient_mJ_per_K2_per_mol_of_atoms": 0.39, "density_g_per_cm3": 4.34, "volume_Å3_per_atom": 19.17, "magnetic_order": "ferromagnetic", "kind_of_order_is_decided_in_this_method": false, "net_moment_μB_per_formula_unit": 9.0, "dimensions_of_bonding": 2, "is_polar": true, "nearest_neighbours_Å": {"Mn–S": 2.34, "Mn–Se": 2.46}, "neighbours": {"Mn1 and Mn3": "3 S at 2.34 Å and 3 Se at 2.46 Å [MnS₃Se₃ octahedron]", "Mn2": "6 S at 2.36 Å [MnS₆ octahedron, angles 87 to 93°]", "Se1 and Se2": "3 Mn at 2.46 Å", "S1, S2, S3 and S4": "3 Mn at 2.34 to 2.36 Å"}, "shortest_distances_of_other_pairs_Å": {"Mn–Mn": 3.42}, "lowest_mixture_of_other_formulas": [{"formula": "MnS2", "space_group": "P-3m1", "share_of_atoms": 0.667, "formation_energy_eV_per_atom": -0.8, "structure_is_by_analogy": true}, {"formula": "MnSe2", "space_group": "P-3m1", "share_of_atoms": 0.333, "formation_energy_eV_per_atom": -0.685, "structure_is_by_analogy": true}], "energy_above_that_mixture_meV_per_atom": 7}, "structure": {"cell": {"a": 3.423, "c": 16.996}, "sites": [["Mn", "1a", 0, 0, 0], ["Mn", "1a", 0, 0, 0.3194], ["Mn", "1a", 0, 0, 0.6612], ["Se", "1b", "1/3", "2/3", 0.575], ["Se", "1b", "1/3", "2/3", 0.9137], ["S", "1b", "1/3", "2/3", 0.2441], ["S", "1c", "2/3", "1/3", 0.0739], ["S", "1c", "2/3", "1/3", 0.395], ["S", "1c", "2/3", "1/3", 0.7353]], "relaxed_in": "r²SCAN+rVV10", "before_relaxation": {"source": "a calculated one, made by putting other elements into a structure from the Materials Project or the Crystallography Open Database and relaxing it with the learned potential PET-OMat", "space_group": "P3m1", "cell": {"a": 3.387, "c": 19.142}, "sites": [["Mn", "1a", 0, 0, 0], ["Mn", "1a", 0, 0, 0.3092], ["Mn", "1a", 0, 0, 0.6437], ["Se", "1b", "1/3", "2/3", 0.5647], ["Se", "1b", "1/3", "2/3", 0.9209], ["S", "1b", "1/3", "2/3", 0.2413], ["S", "1c", "2/3", "1/3", 0.0661], ["S", "1c", "2/3", "1/3", 0.3773], ["S", "1c", "2/3", "1/3", 0.7099]]}}, "notes_on_the_results": {"notes": ["The states at the Fermi level are averaged over about 0.1 eV. Its bands overlap so little that this average may be what gives it most of them, so they and the Sommerfeld coefficient are only rough.", "The crystal's relaxation moved far from the starting structure.", "Through their 3 Se and 3 S, Mn1 and Mn3 each share edges with 6 Mn. Through its 6 S, Mn2 shares edges with 6 Mn.", "The strongest bonds, judged by their lengths, form layers, and the shortest contact between those is S–S at 3.50 Å.", "The formation energy is relative to antiferromagnetic δ-Mn (lower in r²SCAN+rVV10 than its usual form), trigonal Se and orthorhombic S₈.", "The MnSe₂ in the mixture lies 50 meV per atom below a measured form, which is in space group Pa-3 (COD 1010097).", "The magnetic order is undecided, since the lowest states are too close to rank with confidence.", "It has no gap, as the valence and conduction bands overlap, by at least 0.17 eV.", "Its bands, in r²SCAN+rVV10, touch or overlap only slightly, and that functional can close a real gap."]}, "run_times": {"relaxation_and_ground_state": ["r²SCAN+rVV10 single point, 5 runs (9 atoms, spin-polarised): from 14 s (98 k-points) to 27 s (288 k-points, light settings) on 4 vCPUs (AMD EPYC), summing to 97 s.", "r²SCAN+rVV10 single point, 18 runs (spin-polarised, light settings): from 6 s (9 atoms, 288 k-points) to 29 s (36 atoms, 72 k-points) on 16 vCPUs (AMD EPYC), summing to 3.7 min.", "r²SCAN+rVV10 relaxation, 12 runs (spin-polarised): from 22 s (9 atoms, 288 k-points, 5 steps) to 1.9 min (36 atoms, 256 k-points, 2 steps) on 16 vCPUs (AMD EPYC), summing to 10 min.", "r²SCAN+rVV10 single point with band energies, 5 runs (9 atoms, 1,024 k-points, spin-polarised): from 21 s (bands at 19 k-points) to 41 s (bands at 439 k-points) on 16 vCPUs (AMD EPYC), summing to 2.4 min.", "Together these used 4.5 vCPU-hours."]}}